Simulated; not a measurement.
{"material": "Ba on H-terminated diamond(110)", "family": "contacts to diamond", "design": {"semiconductor": "diamond", "face": "(110)", "contact": "Ba", "termination": "H"}, "name": "Ba on H-terminated diamond(110)", "semiconductor": "diamond", "semiconductor_face": "(110)", "contact": "Ba", "contact_structure": "bcc", "contact_space_group": "Im-3m", "spin": "none, so any magnetic order is left out", "terminating_element": "H", "segregated_element": null, "method": "Periodic cells of alternating semiconductor and contact, each with two interfaces and its own orientation of the contact, which takes the strain. The learned potential PET-MAD chose each cell's endings and arrangement. Our DFT code then relaxed all but the semiconductor's middle in r²SCAN (PAW, 480 eV). A barrier joins r²SCAN's Fermi level to the bulk's HSE06 band edges through the electrostatic potential in that middle, with spin–orbit coupling in the valence edge. It and the interface energy are means of the cell's two interfaces. The interface energy is against the bulk semiconductor and the strained contact, whose strain energy is the learned potential's, at the chemical potentials given, which are in the middle of any range that is left free, and against the pure element for any added atoms. That with no reservoir has each cell at the potentials that favour it least, of those that the two crystals allow. A relaxation has settled once its forces are under 0.12 eV/Å and the next step promises under 0.03 eV, or once they are under 0.35 eV/Å and two steps have gained under 0.03 eV.", "check_against_measurements": {"summary": "This method failed its comparison with measurements on such contacts. Against published hole barriers of 38 contacts on bare or terminated diamond, it was 0.62 eV off (root mean square), and 0.31 eV too high on average. The difference between two contacts or terminations was 0.66 eV off, which ties with the 0.67 eV of predicting none. Compounds and interface energies are unchecked. That comparison came before terminated faces were made to keep their order, and a rerun of most of those cases was no better. The calculated gap is 5.30 eV, against a measured 5.47 (as quoted by Baumann and Nemanich, Journal of Applied Physics 83, 2072, 1998). So these values are this method's, and aren't known to be a real contact's.", "properties": {}}, "notes": ["the interface energy includes the added atoms' binding, against their own gas or crystal, so it can be negative", "every interface is clean and at 0 K; the search lets the outer 3 to 4 Å of each crystal mix, which for a reactive metal can take up most or all of the contact, as that may be only 11 Å thick", "the search is short and can miss the lowest arrangement, and the barriers have no image lowering or band bending", "the k-mesh is shifted to leave out the zone's centre, so states at a band's very edge aren't sampled; a negative barrier means that the Fermi level lies in the band, and its size is rough", "VASP supplied the band edges' small steps from the k-mesh to the true extrema, and the spin–orbit shift", "each face has one terminating atom for each of its outer atoms, and the search favoured arrangements that keep that layer on it under the contact"], "electron_barrier_eV": 3.41, "hole_barrier_eV": 1.89, "hse06_band_gap_eV": 5.3, "interface_energy_J_per_m2": -0.53, "interface_energy_with_no_reservoir_J_per_m2": -0.53, "values_are": "means over the cells", "cells_without_a_result": 0, "barrier_standard_error_eV": 0.12, "barrier_standard_error_is": "from the difference between a cell's two interfaces", "chemical_potentials_against_the_elements_eV": {"C": 0.0, "Ba": 0.0}, "cells": [{"contact_face": "(110)", "contact_strains_percent": [-0.6, -0.6], "area_angstrom2": 53.8, "formula": "C168H24Ba15", "electron_barrier_eV": 3.43, "hole_barrier_eV": 1.86, "interface_energy_J_per_m2": -0.53, "rough_electron_barriers_at_the_semiconductors_upper_and_lower_faces_from_the_field_in_its_middle_eV": [3.34, 3.52], "k_mesh": [6, 2, 1], "largest_force_eV_per_angstrom": 0.103, "relaxation_settled": true, "thickest_mixed_layer_angstrom": 0.0, "contact_atoms": 15, "contact_atoms_over_3.6_angstrom_from_the_semiconductors": 15, "structure_from_the_learned_potential": {"lattice_angstrom": [[2.518, 3.561, 0.0], [-10.071, 7.121, 0.0], [0.96, -4.569, 37.763]], "species": ["Ba", "Ba", "Ba", "H", "H", "H", "H", "H", "H", "H", "H", "H", "H", "H", "H", "C", "C", "C", "C", "C", "C", "C", "C", "C", "C", "C", "C", "C", "C", "C", "C", "C", "C", "C", "C", "C", "C", "C", "C", "C", "C", "C", "C", "C", "C", "C", "C", "C", "C", "C", "C", "C", "C", "C", "C", "C", "C", "C", "C", "C", "C", "C", "C", "C", "C", "C", "C", "C", "C", "C", "C", "C", "C", "C", "C", "C", "C", "C", "C", "C", "C", "C", "C", "C", "C", "C", "C", "C", "C", "C", "C", "C", "C", "C", "C", "C", "C", "C", "C", "C", "C", "C", "C", "C", "C", "C", "C", "C", "C", "C", "C", "C", "C", "C", "C", "C", "C", "C", "C", "C", "C", "C", "C", "C", "C", "C", "C", "C", "C", "C", "C", "C", "C", "C", "C", "C", "C", "C", "C", "C", "C", "C", "C", "C", "C", "C", "C", "C", "C", "C", "C", "C", "C", "C", "C", "C", "C", "C", "C", "C", "C", "C", "C", "C", "C", "C", "C", "C", "C", "C", "C", "C", "C", "C", "C", "C", "C", "C", "C", "C", "C", "C", "C", "H", "H", "H", "H", "H", "H", "H", "H", "H", "H", "H", "H", "Ba", "Ba", "Ba", "Ba", "Ba", "Ba", "Ba", "Ba", "Ba", "Ba", "Ba", "Ba"], "cartesian_positions_angstrom": [[-0.005, 3.51, -11.806], [-6.518, 7.848, -11.55], [-4.558, 3.906, -11.58], [-5.026, 6.55, -9.088], [-6.304, 5.033, -9.085], [-1.253, 1.461, -9.074], [-7.563, 6.54, -9.074], [-3.76, 5.048, -9.068], [-1.257, 5.021, -9.078], [-7.562, 10.109, -9.073], [-8.816, 8.588, -9.07], [-2.508, 2.973, -9.076], [0.006, 2.949, -9.048], [-2.538, 6.505, -9.051], [-6.291, 8.652, -9.027], [-3.78, 7.996, -8.156], [-5.036, 7.145, -8.156], [-5.04, 3.582, -8.151], [-3.775, 4.426, -8.155], [-0.0, 0.019, -8.147], [-1.259, 4.424, -8.151], [1.26, 4.427, -8.147], [-6.294, 7.996, -8.143], [-8.815, 7.991, -8.146], [-7.554, 7.146, -8.151], [-2.517, 3.575, -8.151], [0.001, 3.578, -8.144], [-5.037, 6.229, -6.927], [-6.294, 5.346, -6.925], [-2.518, 6.226, -6.922], [-3.778, 5.345, -6.925], [-7.553, 6.227, -6.922], [1.259, 1.784, -6.918], [-1.26, 5.342, -6.923], [-1.26, 1.782, -6.92], [-2.519, 2.664, -6.922], [-0.0, 2.664, -6.916], [-7.553, 9.788, -6.918], [-6.295, 8.906, -6.913], [-3.777, 4.451, -5.664], [-7.553, 7.121, -5.662], [-0.001, 3.56, -5.66], [-5.035, 7.121, -5.663], [-8.812, 8.011, -5.66], [-5.036, 3.561, -5.663], [-2.519, 3.56, -5.663], [-6.294, 8.011, -5.658], [-3.777, 8.012, -5.663], [1.258, 4.45, -5.66], [-1.26, 4.45, -5.662], [-0.001, 0.0, -5.659], [-3.777, 5.341, -4.404], [-6.294, 8.902, -4.402], [-7.553, 6.23, -4.404], [-2.518, 2.67, -4.405], [-0.001, 2.67, -4.403], [-5.035, 6.23, -4.404], [-2.519, 6.231, -4.405], [1.258, 1.781, -4.403], [-1.26, 1.781, -4.403], [-6.294, 5.341, -4.404], [-7.554, 9.791, -4.403], [-1.26, 5.341, -4.404], [-7.553, 7.121, -3.147], [-6.294, 8.011, -3.147], [-2.518, 7.121, -3.147], [-3.777, 4.451, -3.147], [-5.036, 7.121, -3.147], [-3.777, 8.011, -3.147], [-2.518, 3.561, -3.147], [-1.259, 4.451, -3.147], [-7.553, 10.682, -3.147], [-8.812, 8.011, -3.147], [0.0, 3.561, -3.147], [-1.259, 0.89, -3.147], [-6.294, 8.902, -1.888], [-7.553, 6.231, -1.888], [-3.777, 5.341, -1.888], [-2.518, 6.231, -1.888], [-6.294, 5.341, -1.888], [-5.036, 6.231, -1.888], [-1.259, 5.341, -1.888], [-2.518, 2.67, -1.888], [-8.812, 8.902, -1.888], [-7.553, 9.792, -1.888], [-1.259, 1.78, -1.888], [0.0, 2.67, -1.888], [-7.553, 7.121, -0.629], [-6.294, 8.011, -0.629], [-2.518, 7.121, -0.629], [-3.777, 4.451, -0.629], [-5.036, 7.121, -0.629], [-3.777, 8.011, -0.629], [-2.518, 3.561, -0.629], [-1.259, 4.451, -0.629], [-7.553, 10.682, -0.629], [-8.812, 8.011, -0.629], [0.0, 3.561, -0.629], [1.259, 4.451, -0.629], [-6.294, 8.902, 0.629], [-7.553, 6.231, 0.629], [-3.777, 5.341, 0.629], [-2.518, 6.231, 0.629], [-6.294, 5.341, 0.629], [-5.036, 6.231, 0.629], [-1.259, 5.341, 0.629], [-2.518, 2.67, 0.629], [-8.812, 8.902, 0.629], [-7.553, 9.792, 0.629], [-1.259, 1.78, 0.629], [0.0, 2.67, 0.629], [-7.553, 7.121, 1.888], [-6.294, 8.011, 1.888], [-2.518, 7.121, 1.888], [-3.777, 4.451, 1.888], [-5.036, 7.121, 1.888], [-3.777, 8.011, 1.888], [-2.518, 3.561, 1.888], [-1.259, 4.451, 1.888], [-7.553, 10.682, 1.888], [-8.812, 8.011, 1.888], [0.0, 3.561, 1.888], [1.259, 4.451, 1.888], [-6.294, 8.902, 3.147], [-7.553, 6.231, 3.147], [-3.777, 5.341, 3.147], [-2.518, 6.231, 3.147], [-6.294, 5.341, 3.147], [-5.036, 6.231, 3.147], [-1.259, 5.341, 3.147], [-2.518, 2.67, 3.147], [-8.812, 8.902, 3.147], [-7.553, 9.792, 3.147], [-1.259, 1.78, 3.147], [0.0, 2.67, 3.147], [-1.258, 4.451, 4.404], [-2.517, 3.561, 4.403], [1.261, 4.451, 4.404], [-5.035, 7.121, 4.405], [0.002, 3.561, 4.402], [-6.294, 8.009, 4.403], [-8.811, 8.012, 4.404], [0.001, 0.0, 4.404], [-5.035, 3.56, 4.404], [-3.776, 8.01, 4.404], [-7.553, 7.122, 4.404], [-3.777, 4.45, 4.402], [-1.258, 5.341, 5.662], [-2.518, 6.23, 5.662], [-6.294, 5.34, 5.663], [-3.777, 5.339, 5.66], [-7.55, 9.79, 5.661], [-2.515, 2.67, 5.661], [-1.255, 1.781, 5.66], [-5.035, 6.23, 5.662], [-6.292, 8.901, 5.662], [0.003, 2.672, 5.66], [-8.81, 8.903, 5.661], [-7.552, 6.23, 5.66], [-3.774, 4.445, 6.916], [-5.035, 3.565, 6.922], [-2.515, 3.564, 6.92], [0.003, 3.566, 6.918], [-3.776, 8.008, 6.924], [-7.552, 7.125, 6.918], [1.263, 4.448, 6.92], [-1.257, 4.448, 6.922], [-5.033, 7.123, 6.925], [0.002, 0.004, 6.919], [-8.81, 8.007, 6.919], [-6.292, 8.004, 6.921], [-2.513, 6.208, 8.151], [0.002, 2.652, 8.145], [-3.772, 5.359, 8.145], [-2.514, 2.651, 8.149], [-1.254, 5.361, 8.152], [-7.552, 6.208, 8.142], [-1.257, 1.803, 8.147], [-5.031, 6.208, 8.153], [1.26, 1.803, 8.143], [-7.554, 9.771, 8.147], [-6.291, 5.36, 8.153], [-6.295, 8.925, 8.148], [0.007, 3.27, 9.056], [-7.548, 6.846, 9.04], [-3.775, 4.71, 9.035], [-2.507, 6.816, 9.073], [-2.498, 3.248, 9.072], [-1.252, 4.766, 9.078], [-7.563, 10.37, 9.069], [-8.82, 8.329, 9.069], [-6.307, 8.311, 9.067], [-6.286, 4.764, 9.082], [-1.255, 1.208, 9.073], [-5.04, 6.808, 9.081], [-7.933, 6.034, 11.696], [-3.541, 5.547, 11.606], [0.1, 2.935, 11.95], [-5.248, 6.916, 15.475], [-3.33, 2.551, 15.193], [-9.564, 7.667, 15.556], [-4.466, 4.496, 18.937], [-0.274, 3.408, 18.738], [-8.666, 5.576, 19.138], [-3.727, 2.031, 22.398], [-9.471, 8.414, 22.319], [-5.688, 6.375, 22.679]]}, "structure_relaxed_in_r2scan": {"lattice_angstrom": [[2.518, 3.561, 0.0], [-10.071, 7.121, 0.0], [1.569, -4.182, 38.844]], "species": ["Ba", "Ba", "Ba", "H", "H", "H", "H", "H", "H", "H", "H", "H", "H", "H", "H", "C", "C", "C", "C", "C", "C", "C", "C", "C", "C", "C", "C", "C", "C", "C", "C", "C", "C", "C", "C", "C", "C", "C", "C", "C", "C", "C", "C", "C", "C", "C", "C", "C", "C", "C", "C", "C", "C", "C", "C", "C", "C", "C", "C", "C", "C", "C", "C", "C", "C", "C", "C", "C", "C", "C", "C", "C", "C", "C", "C", "C", "C", "C", "C", "C", "C", "C", "C", "C", "C", "C", "C", "C", "C", "C", "C", "C", "C", "C", "C", "C", "C", "C", "C", "C", "C", "C", "C", "C", "C", "C", "C", "C", "C", "C", "C", "C", "C", "C", "C", "C", "C", "C", "C", "C", "C", "C", "C", "C", "C", "C", "C", "C", "C", "C", "C", "C", "C", "C", "C", "C", "C", "C", "C", "C", "C", "C", "C", "C", "C", "C", "C", "C", "C", "C", "C", "C", "C", "C", "C", "C", "C", "C", "C", "C", "C", "C", "C", "C", "C", "C", "C", "C", "C", "C", "C", "C", "C", "C", "C", "C", "C", "C", "C", "C", "C", "C", "C", "H", "H", "H", "H", "H", "H", "H", "H", "H", "H", "H", "H", "Ba", "Ba", "Ba", "Ba", "Ba", "Ba", "Ba", "Ba", "Ba", "Ba", "Ba", "Ba"], "cartesian_positions_angstrom": [[-0.088, 3.048, -12.544], [-6.415, 8.179, -12.376], [-4.498, 3.864, -12.409], [-5.034, 6.554, -9.084], [-6.295, 5.027, -9.08], [-1.268, 1.456, -9.08], [-7.55, 6.558, -9.084], [-3.772, 5.03, -9.08], [-1.261, 5.017, -9.08], [-7.555, 10.116, -9.081], [-8.816, 8.582, -9.079], [-2.519, 2.982, -9.078], [-0.005, 2.969, -9.063], [-2.521, 6.544, -9.08], [-6.29, 8.605, -9.066], [-3.777, 7.995, -8.16], [-5.036, 7.141, -8.16], [-5.037, 3.58, -8.161], [-3.776, 4.432, -8.161], [-0.001, 0.019, -8.157], [-1.26, 4.429, -8.158], [1.257, 4.429, -8.156], [-6.294, 7.996, -8.155], [-8.815, 7.994, -8.156], [-7.554, 7.144, -8.159], [-2.519, 3.577, -8.159], [-0.002, 3.576, -8.152], [-5.036, 6.229, -6.93], [-6.295, 5.346, -6.929], [-2.518, 6.227, -6.93], [-3.777, 5.344, -6.93], [-7.553, 6.229, -6.928], [1.258, 1.784, -6.927], [-1.259, 5.343, -6.928], [-1.26, 1.782, -6.927], [-2.519, 2.666, -6.928], [-0.001, 2.664, -6.924], [-7.554, 9.789, -6.927], [-6.295, 8.908, -6.926], [-3.777, 4.452, -5.668], [-7.553, 7.122, -5.666], [-0.001, 3.559, -5.664], [-5.036, 7.121, -5.667], [-8.812, 8.012, -5.665], [-5.035, 3.56, -5.667], [-2.518, 3.56, -5.667], [-6.294, 8.013, -5.665], [-3.776, 8.013, -5.667], [1.258, 4.451, -5.665], [-1.259, 4.451, -5.666], [-0.0, -0.001, -5.666], [-3.776, 5.34, -4.407], [-6.294, 8.901, -4.406], [-7.553, 6.232, -4.407], [-2.518, 2.671, -4.407], [-0.0, 2.671, -4.405], [-5.035, 6.232, -4.407], [-2.518, 6.232, -4.407], [1.258, 1.78, -4.406], [-1.259, 1.78, -4.406], [-6.295, 5.34, -4.407], [-7.554, 9.792, -4.406], [-1.259, 5.34, -4.407], [-7.553, 7.121, -3.147], [-6.294, 8.011, -3.147], [-2.518, 7.121, -3.147], [-3.777, 4.451, -3.147], [-5.036, 7.121, -3.147], [-3.777, 8.011, -3.147], [-2.518, 3.561, -3.147], [-1.259, 4.451, -3.147], [-7.553, 10.682, -3.147], [-8.812, 8.011, -3.147], [0.0, 3.561, -3.147], [-1.259, 0.89, -3.147], [-6.294, 8.902, -1.888], [-7.553, 6.231, -1.888], [-3.777, 5.341, -1.888], [-2.518, 6.231, -1.888], [-6.294, 5.341, -1.888], [-5.036, 6.231, -1.888], [-1.259, 5.341, -1.888], [-2.518, 2.67, -1.888], [-8.812, 8.902, -1.888], [-7.553, 9.792, -1.888], [-1.259, 1.78, -1.888], [0.0, 2.67, -1.888], [-7.553, 7.121, -0.629], [-6.294, 8.011, -0.629], [-2.518, 7.121, -0.629], [-3.777, 4.451, -0.629], [-5.036, 7.121, -0.629], [-3.777, 8.011, -0.629], [-2.518, 3.561, -0.629], [-1.259, 4.451, -0.629], [-7.553, 10.682, -0.629], [-8.812, 8.011, -0.629], [0.0, 3.561, -0.629], [1.259, 4.451, -0.629], [-6.294, 8.902, 0.629], [-7.553, 6.231, 0.629], [-3.777, 5.341, 0.629], [-2.518, 6.231, 0.629], [-6.294, 5.341, 0.629], [-5.036, 6.231, 0.629], [-1.259, 5.341, 0.629], [-2.518, 2.67, 0.629], [-8.812, 8.902, 0.629], [-7.553, 9.792, 0.629], [-1.259, 1.78, 0.629], [0.0, 2.67, 0.629], [-7.553, 7.121, 1.888], [-6.294, 8.011, 1.888], [-2.518, 7.121, 1.888], [-3.777, 4.451, 1.888], [-5.036, 7.121, 1.888], [-3.777, 8.011, 1.888], [-2.518, 3.561, 1.888], [-1.259, 4.451, 1.888], [-7.553, 10.682, 1.888], [-8.812, 8.011, 1.888], [0.0, 3.561, 1.888], [1.259, 4.451, 1.888], [-6.294, 8.902, 3.147], [-7.553, 6.231, 3.147], [-3.777, 5.341, 3.147], [-2.518, 6.231, 3.147], [-6.294, 5.341, 3.147], [-5.036, 6.231, 3.147], [-1.259, 5.341, 3.147], [-2.518, 2.67, 3.147], [-8.812, 8.902, 3.147], [-7.553, 9.792, 3.147], [-1.259, 1.78, 3.147], [0.0, 2.67, 3.147], [-1.259, 4.451, 4.406], [-2.518, 3.56, 4.406], [1.258, 4.45, 4.406], [-5.037, 7.121, 4.406], [-0.002, 3.559, 4.406], [-6.296, 8.012, 4.407], [-8.813, 8.012, 4.407], [-0.001, -0.001, 4.407], [-5.037, 3.559, 4.406], [-3.777, 8.012, 4.406], [-7.554, 7.12, 4.407], [-3.778, 4.451, 4.406], [-1.261, 5.339, 5.665], [-2.52, 6.23, 5.665], [-6.297, 5.339, 5.666], [-3.779, 5.34, 5.664], [-7.555, 9.792, 5.666], [-2.52, 2.671, 5.666], [-1.26, 1.779, 5.666], [-5.038, 6.232, 5.666], [-6.296, 8.901, 5.667], [-0.001, 2.671, 5.664], [-8.814, 8.9, 5.666], [-7.555, 6.231, 5.667], [-3.78, 4.444, 6.923], [-5.039, 3.562, 6.927], [-2.52, 3.564, 6.926], [-0.003, 3.564, 6.924], [-3.78, 8.007, 6.927], [-7.556, 7.124, 6.928], [1.256, 4.446, 6.927], [-1.261, 4.446, 6.925], [-5.039, 7.124, 6.928], [-0.002, 0.004, 6.927], [-8.815, 8.007, 6.926], [-6.297, 8.007, 6.929], [-2.52, 6.208, 8.156], [-0.002, 2.65, 8.151], [-3.782, 5.358, 8.15], [-2.521, 2.651, 8.155], [-1.26, 5.358, 8.154], [-7.557, 6.211, 8.159], [-1.262, 1.799, 8.156], [-5.04, 6.212, 8.158], [1.256, 1.799, 8.156], [-7.557, 9.774, 8.158], [-6.299, 5.357, 8.158], [-6.299, 8.92, 8.161], [-0.0, 3.258, 9.064], [-7.552, 6.812, 9.079], [-3.786, 4.74, 9.057], [-2.526, 6.794, 9.082], [-2.522, 3.233, 9.082], [-1.259, 4.773, 9.08], [-7.558, 10.37, 9.077], [-8.815, 8.335, 9.082], [-6.305, 8.315, 9.077], [-6.298, 4.766, 9.082], [-1.255, 1.215, 9.082], [-5.044, 6.8, 9.083], [-8.183, 5.876, 12.159], [-3.723, 5.18, 12.09], [0.05, 3.204, 12.228], [-5.107, 7.005, 15.712], [-3.302, 2.35, 15.573], [-9.284, 8.07, 15.743], [-4.449, 4.435, 19.32], [-0.234, 3.372, 19.194], [-8.609, 5.703, 19.309], [-3.742, 1.973, 22.9], [-9.609, 8.094, 22.791], [-5.414, 6.796, 22.928]]}}, {"contact_face": "(110)", "contact_strains_percent": [-0.6, -0.6], "area_angstrom2": 35.9, "formula": "C112H16Ba10", "electron_barrier_eV": 3.38, "hole_barrier_eV": 1.92, "interface_energy_J_per_m2": -0.53, "rough_electron_barriers_at_the_semiconductors_upper_and_lower_faces_from_the_field_in_its_middle_eV": [3.17, 3.59], "k_mesh": [6, 4, 1], "largest_force_eV_per_angstrom": 0.276, "relaxation_settled": true, "thickest_mixed_layer_angstrom": 0.0, "contact_atoms": 10, "contact_atoms_over_3.6_angstrom_from_the_semiconductors": 10, "structure_from_the_learned_potential": {"lattice_angstrom": [[5.035, 0.0, 0.0], [0.0, 7.121, 0.0], [-2.547, 1.188, 37.098]], "species": ["Ba", "Ba", "H", "H", "H", "H", "H", "H", "H", "H", "C", "C", "C", "C", "C", "C", "C", "C", "C", "C", "C", "C", "C", "C", "C", "C", "C", "C", "C", "C", "C", "C", "C", "C", "C", "C", "C", "C", "C", "C", "C", "C", "C", "C", "C", "C", "C", "C", "C", "C", "C", "C", "C", "C", "C", "C", "C", "C", "C", "C", "C", "C", "C", "C", "C", "C", "C", "C", "C", "C", "C", "C", "C", "C", "C", "C", "C", "C", "C", "C", "C", "C", "C", "C", "C", "C", "C", "C", "C", "C", "C", "C", "C", "C", "C", "C", "C", "C", "C", "C", "C", "C", "C", "C", "C", "C", "C", "C", "C", "C", "C", "C", "C", "C", "C", "C", "C", "C", "C", "C", "C", "C", "H", "H", "H", "H", "H", "H", "H", "H", "Ba", "Ba", "Ba", "Ba", "Ba", "Ba", "Ba", "Ba"], "cartesian_positions_angstrom": [[3.779, 4.119, -11.606], [1.262, 0.558, -11.605], [3.779, 1.455, -9.089], [1.256, 5.018, -9.091], [5.037, 2.969, -9.072], [2.519, 2.971, -9.072], [2.522, 6.532, -9.072], [0.005, 6.528, -9.069], [3.775, 5.068, -9.043], [1.263, 1.506, -9.042], [1.258, 4.432, -8.156], [3.777, 0.871, -8.153], [-0.0, 3.581, -8.152], [2.516, 3.581, -8.152], [2.519, 0.021, -8.152], [5.035, 0.02, -8.151], [3.775, 4.431, -8.145], [1.259, 0.869, -8.144], [3.776, 1.781, -6.923], [5.034, 2.666, -6.922], [1.259, 5.342, -6.924], [2.517, 6.226, -6.921], [2.518, 2.666, -6.921], [1.258, 1.783, -6.917], [5.037, 6.226, -6.921], [3.778, 5.343, -6.918], [1.26, 4.451, -5.662], [3.778, 4.451, -5.661], [5.037, 3.559, -5.662], [2.518, 3.559, -5.662], [2.517, -0.001, -5.662], [3.776, 0.89, -5.661], [5.034, -0.002, -5.662], [1.257, 0.89, -5.66], [2.517, 6.23, -4.405], [1.258, 5.341, -4.406], [-0.0, 6.231, -4.405], [3.776, 5.341, -4.404], [3.777, 1.781, -4.405], [1.259, 1.78, -4.404], [5.036, 2.67, -4.405], [2.518, 2.67, -4.404], [0.0, 0.0, -3.147], [3.777, 4.451, -3.147], [0.0, 3.561, -3.147], [3.777, 0.89, -3.147], [2.518, 0.0, -3.147], [1.259, 4.451, -3.147], [2.518, 3.561, -3.147], [1.259, 0.89, -3.147], [1.259, 1.78, -1.888], [0.0, 6.231, -1.888], [1.259, 5.341, -1.888], [0.0, 2.67, -1.888], [3.777, 1.78, -1.888], [2.518, 6.231, -1.888], [3.777, 5.341, -1.888], [2.518, 2.67, -1.888], [2.518, 3.561, -0.629], [1.259, 0.89, -0.629], [2.518, 0.0, -0.629], [1.259, 4.451, -0.629], [0.0, 3.561, -0.629], [3.777, 0.89, -0.629], [0.0, 0.0, -0.629], [3.777, 4.451, -0.629], [3.777, 5.341, 0.629], [2.518, 2.67, 0.629], [3.777, 1.78, 0.629], [2.518, 6.231, 0.629], [1.259, 5.341, 0.629], [0.0, 2.67, 0.629], [1.259, 1.78, 0.629], [0.0, 6.231, 0.629], [0.0, 0.0, 1.888], [3.777, 4.451, 1.888], [0.0, 3.561, 1.888], [3.777, 0.89, 1.888], [2.518, 0.0, 1.888], [1.259, 4.451, 1.888], [2.518, 3.561, 1.888], [1.259, 0.89, 1.888], [1.259, 1.78, 3.147], [0.0, 6.231, 3.147], [1.259, 5.341, 3.147], [0.0, 2.67, 3.147], [3.777, 1.78, 3.147], [2.518, 6.231, 3.147], [3.777, 5.341, 3.147], [2.518, 2.67, 3.147], [2.519, 3.562, 4.405], [1.26, 4.452, 4.404], [3.777, 0.89, 4.404], [3.778, 4.452, 4.406], [2.518, 0.002, 4.405], [5.036, 3.562, 4.404], [0.001, 0.002, 4.404], [1.259, 0.89, 4.405], [1.261, 5.341, 5.662], [3.778, 1.78, 5.66], [3.778, 5.342, 5.662], [5.037, 6.232, 5.661], [1.261, 1.781, 5.661], [2.52, 2.672, 5.662], [2.519, 6.233, 5.662], [5.038, 2.671, 5.661], [3.78, 0.886, 6.916], [1.261, 4.447, 6.917], [2.52, 0.005, 6.921], [5.039, 0.004, 6.92], [1.262, 0.888, 6.921], [3.778, 4.45, 6.921], [2.52, 3.565, 6.921], [5.036, 3.566, 6.92], [5.037, 6.211, 8.15], [3.78, 1.802, 8.141], [2.521, 6.21, 8.149], [1.261, 5.363, 8.143], [2.52, 2.65, 8.151], [3.779, 5.361, 8.152], [5.039, 2.651, 8.149], [1.261, 1.8, 8.152], [3.78, 1.167, 9.041], [1.263, 4.728, 9.042], [0.003, 6.821, 9.07], [2.519, 6.82, 9.07], [2.519, 3.26, 9.071], [5.038, 3.262, 9.068], [1.262, 1.208, 9.084], [3.777, 4.771, 9.084], [1.249, 5.625, 11.664], [3.77, 2.065, 11.662], [1.24, 1.961, 15.071], [3.757, 5.522, 15.069], [3.75, 1.938, 18.567], [1.232, 5.496, 18.567], [1.232, 1.928, 22.064], [3.748, 5.488, 22.062]]}, "structure_relaxed_in_r2scan": {"lattice_angstrom": [[5.035, 0.0, 0.0], [0.0, 7.121, 0.0], [-2.553, 1.43, 38.176]], "species": ["Ba", "Ba", "H", "H", "H", "H", "H", "H", "H", "H", "C", "C", "C", "C", "C", "C", "C", "C", "C", "C", "C", "C", "C", "C", "C", "C", "C", "C", "C", "C", "C", "C", "C", "C", "C", "C", "C", "C", "C", "C", "C", "C", "C", "C", "C", "C", "C", "C", "C", "C", "C", "C", "C", "C", "C", "C", "C", "C", "C", "C", "C", "C", "C", "C", "C", "C", "C", "C", "C", "C", "C", "C", "C", "C", "C", "C", "C", "C", "C", "C", "C", "C", "C", "C", "C", "C", "C", "C", "C", "C", "C", "C", "C", "C", "C", "C", "C", "C", "C", "C", "C", "C", "C", "C", "C", "C", "C", "C", "C", "C", "C", "C", "C", "C", "C", "C", "C", "C", "C", "C", "C", "C", "H", "H", "H", "H", "H", "H", "H", "H", "Ba", "Ba", "Ba", "Ba", "Ba", "Ba", "Ba", "Ba"], "cartesian_positions_angstrom": [[3.786, 3.899, -12.643], [1.305, 0.328, -12.666], [3.775, 1.471, -9.065], [1.258, 5.034, -9.066], [5.042, 3.002, -9.079], [2.511, 3.001, -9.078], [2.526, 6.564, -9.076], [-0.004, 6.564, -9.08], [3.775, 5.034, -9.068], [1.262, 1.473, -9.068], [1.259, 4.44, -8.152], [3.777, 0.877, -8.151], [0.002, 3.586, -8.153], [2.515, 3.587, -8.154], [2.52, 0.026, -8.15], [5.034, 0.025, -8.153], [3.777, 4.435, -8.151], [1.259, 0.874, -8.151], [3.777, 1.789, -6.922], [5.039, 2.67, -6.919], [1.258, 5.349, -6.92], [2.521, 6.229, -6.918], [2.515, 2.67, -6.92], [1.26, 1.784, -6.92], [5.032, 6.231, -6.918], [3.777, 5.344, -6.92], [1.258, 4.456, -5.66], [3.776, 4.452, -5.661], [5.035, 3.562, -5.66], [2.516, 3.562, -5.661], [2.52, 0.001, -5.66], [3.778, 0.896, -5.661], [5.036, 0.002, -5.659], [1.261, 0.891, -5.662], [2.518, 6.229, -4.404], [1.258, 5.343, -4.406], [-0.002, 6.229, -4.404], [3.776, 5.34, -4.407], [3.777, 1.782, -4.405], [1.259, 1.779, -4.406], [5.037, 2.669, -4.405], [2.517, 2.669, -4.404], [0.0, 0.0, -3.147], [3.777, 4.451, -3.147], [0.0, 3.561, -3.147], [3.777, 0.89, -3.147], [2.518, 0.0, -3.147], [1.259, 4.451, -3.147], [2.518, 3.561, -3.147], [1.259, 0.89, -3.147], [1.259, 1.78, -1.888], [0.0, 6.231, -1.888], [1.259, 5.341, -1.888], [0.0, 2.67, -1.888], [3.777, 1.78, -1.888], [2.518, 6.231, -1.888], [3.777, 5.341, -1.888], [2.518, 2.67, -1.888], [2.518, 3.561, -0.629], [1.259, 0.89, -0.629], [2.518, 0.0, -0.629], [1.259, 4.451, -0.629], [0.0, 3.561, -0.629], [3.777, 0.89, -0.629], [0.0, 0.0, -0.629], [3.777, 4.451, -0.629], [3.777, 5.341, 0.629], [2.518, 2.67, 0.629], [3.777, 1.78, 0.629], [2.518, 6.231, 0.629], [1.259, 5.341, 0.629], [0.0, 2.67, 0.629], [1.259, 1.78, 0.629], [0.0, 6.231, 0.629], [0.0, 0.0, 1.888], [3.777, 4.451, 1.888], [0.0, 3.561, 1.888], [3.777, 0.89, 1.888], [2.518, 0.0, 1.888], [1.259, 4.451, 1.888], [2.518, 3.561, 1.888], [1.259, 0.89, 1.888], [1.259, 1.78, 3.147], [0.0, 6.231, 3.147], [1.259, 5.341, 3.147], [0.0, 2.67, 3.147], [3.777, 1.78, 3.147], [2.518, 6.231, 3.147], [3.777, 5.341, 3.147], [2.518, 2.67, 3.147], [2.519, 3.562, 4.406], [1.262, 4.45, 4.406], [3.776, 0.89, 4.407], [3.778, 4.449, 4.406], [2.517, 0.001, 4.407], [5.038, 3.563, 4.405], [-0.001, 0.002, 4.407], [1.258, 0.889, 4.407], [1.256, 5.342, 5.662], [3.774, 1.781, 5.663], [3.776, 5.338, 5.663], [5.033, 6.234, 5.666], [1.256, 1.776, 5.666], [2.514, 2.67, 5.662], [2.517, 6.231, 5.664], [5.034, 2.672, 5.663], [3.772, 0.891, 6.927], [1.257, 4.45, 6.925], [2.517, 0.003, 6.925], [5.028, 0.004, 6.929], [1.255, 0.887, 6.931], [3.775, 4.447, 6.927], [2.513, 3.563, 6.924], [5.037, 3.562, 6.928], [5.031, 6.208, 8.161], [3.774, 1.804, 8.159], [2.518, 6.212, 8.161], [1.258, 5.363, 8.158], [2.513, 2.653, 8.162], [3.773, 5.358, 8.162], [5.035, 2.652, 8.164], [1.257, 1.8, 8.165], [3.774, 1.181, 9.068], [1.258, 4.743, 9.069], [-0.014, 6.803, 9.085], [2.526, 6.806, 9.085], [2.503, 3.246, 9.087], [5.043, 3.245, 9.089], [1.258, 1.222, 9.097], [3.774, 4.782, 9.095], [1.252, 5.635, 11.943], [3.75, 2.067, 11.932], [1.238, 1.987, 15.246], [3.756, 5.547, 15.242], [3.791, 1.943, 18.682], [1.263, 5.503, 18.659], [1.252, 1.858, 22.107], [3.75, 5.419, 22.079]]}}], "run_times": ["structure search with the learned potential PET-MAD, 2 runs (138 to 207 atoms): 1,130 to 1,215 s each on 16 vCPUs (AMD EPYC).", "r²SCAN relaxation in our DFT code, 2 runs (138 to 207 atoms): 262 to 1,004 s each on 16 vCPUs (Intel Xeon).", "r²SCAN single point in our DFT code, 2 runs (138 to 207 atoms): 226 to 340 s each on 16 vCPUs (Intel Xeon)."]}